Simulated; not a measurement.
{"formula": "Y4Rh3Pd", "space_group": "P4/mmm", "property": "orbital make-up of the electronic states", "method": {"name": "r²SCAN, with Löwdin's projections of the states", "program": "our DFT code", "known_error": "In our tests on 61 crystals, our DFT code and VASP agreed within 0.05 eV on a centre and 1 point on a share nine times in ten, but another choice of orbitals often changes a share by 10 to 60% of itself, and typically moves a centre by 0.1 eV, or by 0.3 for an early metal's d and 0.7 for a metal's p."}, "notes": ["Our DFT code projects the states on free atoms' orbitals, made orthogonal by Löwdin's method, and our own script averages over energy, so counts and shares are approximate.", "A shell's centre is the mean energy of the middle 80% of its filled states, over all its element's atoms, and its marks are the means around their 10% and 90% points. Its count includes its share of the bonds, so a formally empty shell has one too.", "Energies are from the Fermi level, and states are counted down to −12 eV, or −17 for Y 4d. A shell may have gaps between its marks, so its centre is a mean and needn't be a level. Weight in a distant band can pull a mark far out, and the centre too.", "Densities of states are of both spins, and are converged to about 5%, except beside narrow peaks and in dips. Those at the Fermi level are averaged over about 0.1 eV, so beside a steep edge they take in its tail.", "The rest of the states lies in shells that aren't named, such as most elements' outer s, or in no orbital, as between the atoms. Most metals' empty p shells aren't projected on, so their neighbours' counts and shares take in part of that weight.", "The d shell of Y is wide enough to take in part of the neighbours' states, so its weight in the filled states and at the Fermi level can be too high."], "values": {"filled_shells": {"Y 4d": {"electrons_per_atom": 2.0, "centre_eV": -2.56, "lower_mark_eV": -4.0, "upper_mark_eV": -0.6}, "Rh 4d": {"electrons_per_atom": 8.4, "centre_eV": -2.46, "lower_mark_eV": -3.5, "upper_mark_eV": -1.5}, "Pd 4d": {"electrons_per_atom": 9.3, "centre_eV": -3.6, "lower_mark_eV": -4.1, "upper_mark_eV": -2.3}}, "states_at_the_fermi_level_per_eV_per_atom": 0.53, "mean_states_per_eV_per_atom_in_ranges_from_the_fermi_level": {"−1.5 to 0 eV": 0.45, "−0.3 to 0 eV": 0.42, "0 to 0.3 eV": 0.58, "0 to 1.5 eV": 0.69}, "shares_at_the_fermi_level_percent": {"Y 4d": 39, "Rh 4d": 36, "Pd 4d": 4, "the rest": 21}, "states_at_the_fermi_level_per_eV_per_atom_of_its_element": {"Y 4d": 0.41, "Rh 4d": 0.51, "Pd 4d": 0.16}}, "structure": {"cell": {"a": 4.846, "c": 6.913}, "sites": [["Y", "4i", 0, 0.5, 0.2467], ["Rh", "1a", 0, 0, 0], ["Rh", "1b", 0, 0, 0.5], ["Rh", "1c", 0.5, 0.5, 0], ["Pd", "1d", 0.5, 0.5, 0.5]], "relaxed_in": "r²SCAN", "starting_structure": "a calculated one from the Alexandria database"}, "ground_state": {"method": "r²SCAN", "program": "our DFT code", "energy_above_hull_meV_per_atom": 10, "magnetic_order": "none"}, "notes_on_the_results": {"notes": ["Within 1.5 eV of the Fermi level the density of states, per eV and atom and averaged over about 0.1 eV, is highest (0.91) at the upper end of that range. Within 1.5 eV of the Fermi level it is lowest (0.32) at −0.40 eV."]}, "run_times": {"this_property": ["Our DFT code, r²SCAN single point with density of states (8 atoms, 320 k-points, 1,960-point k-mesh for the density of states): 23 s on 16 vCPUs (Intel Xeon)."]}}